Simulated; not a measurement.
{"property": "capture of carriers at a defect's level", "host": "Hf₀.₅Zr₀.₅O₂ in hafnia's polar orthorhombic form, with Hf and Zr in alternate (001) planes", "formula": "HfZrO4", "space_group": "Pc", "defect": "La on a site of Zr next to Y on a site of Zr", "symbol": "La_Zr–Y_Zr", "level": "(-1/-2)", "method": "Every value is calculated by DFT, and not measured, in our plane-wave PAW DFT code. Each is under its method's name: the screened hybrid HSE06; DD-r²SCAN, which is r²SCAN with a share of 1/ε∞ = 0.205 of unscreened exact exchange; the middle-range hybrid HISS; or plain r²SCAN, whose gap is too narrow. The cell has 144 sites, on r²SCAN's lattice, with one mean-value k-point and smooth cutoffs centred on 510 eV (HSE06 and HISS) and 540 eV (DD-r²SCAN and r²SCAN). Each charge's start came from a search of many sites, shapes and spins in r²SCAN and HSE06, on an earlier build. HSE06 relaxed those starts. To find two states that a downhill path joins, one charge's structure is then given the other charge and relaxed. Each method relaxed both states at those spins, and followed each along the line through the minima, with closed shells kept unpolarised. Lower electronic states were searched for at both minima's structures, and not at the other points. The points take a looser SCF tolerance than the default, which moved a test's energy by under 0.2 meV. Where the carrier leaves its orbital on the defect, the difference of the two curves is extended as a straight line. Levels have Kumagai and Oba's correction (Phys. Rev. B 89, 195205), and count from that method's own band edges. The ions beyond the cell are added, as a second vibration that a point charge displaces, to the relaxation energies, Huang–Rhys factors, light, barriers and cross-sections. Cross-sections follow Alkauskas, Yan and Van de Walle (Phys. Rev. B 90, 075202), on each method's anharmonic curves. All take HSE06's electron–phonon coupling with the bands within 26 meV of the edge, uncorrected for the cell's charge, and a point charge's Sommerfeld factor at HSE06's harmonic mean mass. That analysis is by our own code. There is no spin–orbit coupling, dispersion term, vibrational entropy or narrowing of the gap by vibrations.", "lab_check": {"result": "This kind missed most of the marks that were set before it was compared with measurements. Only its levels passed. The figures are HSE06's, mostly for Si, Ge and GaN, and no gate oxide or silicon nitride was checked.", "levels": "Passed in HSE06 and DD-r²SCAN, and missed in the other two. 55 of 57 were found, and missed by 0.13 eV on average (10% of the gap), and by up to 0.67. DD-r²SCAN's missed by 0.13, HISS's by 0.18 and r²SCAN's by 0.28. Differences within a host missed by 0.14 eV, which is 90% of their mean size, though those over 0.2 eV had the right sign in 93% of pairs. The only three in oxides (Ga₂O₃ and ZnO) were all about 0.4 eV too shallow (34 to 71% of their depth). HSE06's gaps of GaN and AlN are 8% too narrow, and the other hybrids' 5 to 16% too wide. Oxides' gaps may be further off.", "relaxation_energies": "Missed. 20 were too large by 0.17 eV on average (53% of the measured mean), as an offset and not a factor, and the other hybrids' were larger still. In GaN about 0.07 eV of that comes from how the measured ones are defined. Changes within a host were good to 28%, and those over 0.1 eV had the right sign in 96% of pairs. Ten phonon energies were 37% too low, largely as they leave out the ions beyond the cell.", "light": "Missed. All 16 energies were too low, by 0.45 eV on average (17%; DD-r²SCAN's missed by 12% and HISS's by 11%) and by up to 1.3 in ZnO, though changes over 0.2 eV within a host all had the right sign. Ten widths in GaN were within 11% on average, but their order was unreliable.", "cross_sections": "Missed badly. 30 of 44 got a value. The 16 that release under three times their relaxation energy were off by a median factor of 10, and by up to 10⁵. The other 14 were off by a median factor of about 6,000, and by up to 10¹⁰ or more, nearly all too low, as were all 7 at attractive centres.", "barriers": "Missed. The cross-sections' own had a value for only 11, which missed by 0.02 eV on average, or as much as their size. Of the 16 classical barriers on the curves, 8 were under 0.1 eV, and the rest were 0.12 to 2.3 eV. So a high barrier or a small cross-section here doesn't show that the real capture is slow."}, "known_error": "A random sample, of 69 levels of 25 defects, was repeated in HSE06 in a cell about twice as large, at one k-point. In gaps over 2 eV the levels moved by 0.3% of the gap on average, the relaxation energies by 1.5% of their mean and the barriers by 5% of theirs. In narrower gaps those were 1.3%, 7% and 27%, the last mostly in a few cases. Cross-sections typically moved under twofold, but at worst by over 10⁵ (in Ge). By the later, fuller set of those repeats, about one in nine distances between the minima, and one in seven Huang–Rhys factors, moved by 10% or more. Searching 26 crossings in all coordinates changed their barriers by about 20% of their mean, and lowered 5 by over 0.1 eV. In a small cell, VASP's HSE06 repeated 172 sums of the two relaxation energies to 0.3% of their mean in the wider gaps, and to 0.5% in the narrower. In one more it ended in another electronic state, and was 55% higher. A barrier that rests on an extended curve is rough. Searching 61 defects again, with three times the random moves, found a lower state at 7 of their 183 stable charges (4%).", "definitions": "Q is the mass-weighted distance along the straight line from the higher charge's minimum (x = 0) to the lower's (x = 1). A charge's relaxation energy is its energy at the other's structure above its own minimum. Its phonon energy is from the cell's curvature along Q about that minimum, and its Huang–Rhys factor counts the phonons in its relaxation. A barrier on the curves is the least classical energy at which the two states meet, with the carrier at its band's edge. Tunnelling or a crossing off the line can make a real activation energy far lower, and a repulsive centre's field adds to it. Marcus's is (released − λ)²/4λ, for the mean relaxation energy λ, where the two are within twofold. A capture is inverted if it releases more than the final charge's relaxation energy. Light's energies are vertical ones, between the level and that band's edge. They're given where they lie in the gap and both charges keep the carrier on the defect, and don't show that it glows. A width is at half height, for a Gaussian. It takes one vibration along the line for all those in the cell, and so is narrower than they would give wherever soft and stiff ones both take part. A cross-section is for direct capture by many phonons alone, into one final structure, and is the coefficient over √(3kT/m), with the density-of-states mass. It leaves out capture through excited or hydrogen-like states, other vibrations, Auger capture and light, so a real one can be far larger. The carrier is taken to be in its band, though many oxides trap holes by themselves. A host's atom between the sites, with an empty site beside it, has sometimes just swung aside by about 1 Å, with its bonds whole. A small v is a vacancy.", "notes_with_values_in_HSE06_unless_they_name_another_method": ["In this host HSE06 traps a hole with no defect, about 0.35 eV from its band's edge. So a defect binds one only by as much as its level is deeper than that.", "Some of these results are doubtful; see the notes after them."], "band_gap_eV": {"HSE06": 5.62, "DD-r²SCAN": 6.33, "HISS": 6.49, "r²SCAN": 4.47}, "level_above_valence_band_eV": {"HSE06": 0.86, "DD-r²SCAN": 1.22, "HISS": 1.29, "r²SCAN": 0.24}, "distance_between_the_minima_u½Å": {"HSE06": 2.86, "DD-r²SCAN": 2.85, "HISS": 2.9, "r²SCAN": 2.47}, "longest_move_of_an_atom_Å": {"HSE06": 0.2, "DD-r²SCAN": 0.2, "HISS": 0.21, "r²SCAN": 0.16}, "part_of_each_relaxation_energy_from_ions_beyond_the_cell_eV": 0.29, "states": [{"charge": -1, "net_spin_μB": 1, "structure_in_HSE06": "One La lies on a 7-fold site of Zr, with 8 O at 2.29 to 2.95 Å. One Y lies on a 7-fold site of Zr, with 8 O at 2.14 to 3.05 Å. Those two atoms are 3.62 Å apart.", "relaxation_is_a_rough_one_from_an_extended_curve_in": "HSE06 and r²SCAN", "relaxation_energy_eV": {"HSE06": 1.07, "DD-r²SCAN": 1.04, "HISS": 1.29, "r²SCAN": 0.94}, "phonon_energy_meV": {"HSE06": 32, "DD-r²SCAN": 33, "HISS": 35, "r²SCAN": 25}, "Huang_Rhys_factor": {"HSE06": 28.0, "DD-r²SCAN": 26.0, "HISS": 32.0, "r²SCAN": 29.0}}, {"charge": -2, "net_spin_μB": 0, "structure_in_HSE06": "One La lies on a 7-fold site of Zr, with 8 O at 2.23 to 2.98 Å. One Y lies on a 7-fold site of Zr, with 8 O at 2.14 to 3.02 Å. Those two atoms are 3.61 Å apart.", "relaxation_energy_eV": {"HSE06": 1.55, "DD-r²SCAN": 1.59, "HISS": 1.71, "r²SCAN": 1.15}, "phonon_energy_meV": {"HSE06": 35, "DD-r²SCAN": 36, "HISS": 37, "r²SCAN": 34}, "Huang_Rhys_factor": {"HSE06": 39.0, "DD-r²SCAN": 40.0, "HISS": 42.0, "r²SCAN": 29.0}}], "electron_capture": {"reaction": "La_Zr–Y_Zr(-1) + e⁻ → La_Zr–Y_Zr(-2)", "centre": "repulsive", "energy_released_eV": {"HSE06": 4.76, "DD-r²SCAN": 5.11, "HISS": 5.2, "r²SCAN": 4.22}, "Marcus's_barrier_eV": {"HSE06": 2.27, "DD-r²SCAN": "over 2.5", "HISS": 2.29, "r²SCAN": 2.41}, "emitted_light_eV": {"HSE06": 3.21, "DD-r²SCAN": 3.52, "HISS": 3.49, "r²SCAN": 3.07}, "its_width_at_0_K_eV": {"HSE06": 0.66, "DD-r²SCAN": 0.66, "HISS": 0.69, "r²SCAN": 0.6}, "absorbed_light_that_frees_the_carrier_eV": {"DD-r²SCAN": 6.15, "HISS": 6.49}, "doubts_on_the_cross_section": "In HSE06 the capture releases over three times its relaxation energy, where one vibration gives far too little, and other routes usually take over.", "direct_multiphonon_cross_section_at_300_K_cm²": {"HSE06": "under 1e-24", "DD-r²SCAN": "under 1e-24", "HISS": "under 1e-24", "r²SCAN": "under 1e-24"}, "in_HSE06": {"coupling_eV_per_u½Å": 0.018, "coupling_taken_at": "La_Zr–Y_Zr(-1)", "Sommerfeld_factor_at_300_K": 0.015}}, "hole_capture": {"reaction": "La_Zr–Y_Zr(-2) + h⁺ → La_Zr–Y_Zr(-1)", "centre": "attractive", "energy_released_eV": {"HSE06": 0.86, "DD-r²SCAN": 1.22, "HISS": 1.29, "r²SCAN": 0.24}, "barrier_rests_on_an_extended_curve_in": "HSE06, DD-r²SCAN and r²SCAN", "barrier_on_the_curves_eV": {"HSE06": 0.01, "DD-r²SCAN": 0.0, "HISS": 0.0}, "Marcus's_barrier_eV": {"HSE06": 0.04, "DD-r²SCAN": 0.0, "HISS": 0.01, "r²SCAN": 0.15}, "emitted_light_eV": {"DD-r²SCAN": 0.18}, "absorbed_light_that_frees_the_carrier_eV": {"HSE06": 2.41, "DD-r²SCAN": 2.81, "HISS": 3.0, "r²SCAN": 1.4}, "doubts_on_the_cross_section": "A value over 1.7e-14 cm² passes what s-wave scattering allows at 300 K, so it only shows that the capture is very fast.", "direct_multiphonon_cross_section_at_300_K_cm²": {"HSE06": 2.2e-13, "DD-r²SCAN": 3.5e-13, "HISS": 3.9e-13, "r²SCAN": 1.7e-15}, "its_range_among_the_hybrids_in_decades": 0.2, "in_HSE06": {"coupling_eV_per_u½Å": 0.027, "coupling_taken_at": "La_Zr–Y_Zr(-1)", "Sommerfeld_factor_at_300_K": 18.0, "coefficient_at_300_K_cm³_per_s": 1.7e-06, "cross_section_cm²": {"150 K": 4.8e-13, "450 K": 1.4e-13}, "its_activation_energy_near_300_K_eV": -0.03}}, "agreement_between_methods": {"the_level_lies": {"in the gap's lower half": "HSE06, DD-r²SCAN, HISS and r²SCAN"}, "the_lower_barrier_on_the_curves_is": {"the hole's": "HSE06, DD-r²SCAN, HISS and r²SCAN"}, "the_electron's_capture_is": {"inverted": "HSE06, DD-r²SCAN, HISS and r²SCAN"}, "the_hole's_capture_is": {"not inverted": "HSE06 and r²SCAN", "inverted": "DD-r²SCAN and HISS"}, "range_of_λ_among_the_hybrids_as_percent_of_its_mean": 14}, "atoms_in_HSE06": {"orbital_that_takes_the_carrier": "By Löwdin's projections at x = 0.5 and one k-point, which can make like atoms differ, it has 43% on O7 (mostly p), 28% on O16 (mostly p) and 6% on La1 (mostly p), and 11% on the half of the atoms that is furthest from the defect.", "bonds_and_near_distances_that_change_most_Å_from_-1_to_-2": ["O7–O16 2.08 → 2.40", "Zr1–O15 2.983 → 3.212", "O16–Hf2 2.194 → 2.069", "O7–La1 2.334 → 2.232", "O18–Hf1 2.149 → 2.240", "Zr1–O19 2.048 → 2.130", "Hf1–O7 2.094 → 2.014"], "columns": "atom | place at x = 0, in Å from the defect's middle | move to x = 1, in Å | moments at x = 0 and 1, in μB | Bader charges likewise", "nearest_atoms": ["O1 | 2.15 3.02 -0.86 | 0.00 0.01 -0.01 | 0.00 0.00 | -1.38 -1.38", "O2 | 2.72 0.14 1.28 | 0.00 0.00 0.00 | 0.00 0.00 | -1.40 -1.40", "O3 | 0.23 -0.12 -1.44 | 0.02 0.03 0.00 | 0.00 0.00 | -1.40 -1.40", "O4 | 0.07 -0.08 1.40 | 0.01 0.01 0.02 | 0.00 0.00 | -1.38 -1.39", "O5 | 0.59 2.32 1.91 | -0.01 0.00 0.01 | 0.00 0.00 | -1.38 -1.38", "O6 | -0.61 2.26 -0.83 | 0.00 0.00 0.00 | 0.00 0.00 | -1.37 -1.37", "O7 | -0.51 -3.31 -0.81 | 0.02 0.19 -0.05 | 0.51 0.00 | -1.03 -1.36", "O8 | -3.27 -2.26 -0.87 | -0.02 0.01 0.00 | 0.00 0.00 | -1.36 -1.36", "O9 | -2.04 -2.22 2.05 | 0.00 0.02 0.01 | 0.00 0.00 | -1.37 -1.37", "O10 | 2.90 0.12 -1.36 | 0.01 0.00 0.01 | 0.00 0.00 | -1.38 -1.39", "O11 | -2.70 0.23 1.31 | -0.03 0.04 0.02 | 0.01 0.00 | -1.37 -1.38", "O12 | -2.57 0.29 -1.37 | -0.01 0.02 -0.01 | 0.00 0.00 | -1.39 -1.39", "O13 | 3.25 2.85 1.72 | 0.00 -0.01 -0.01 | 0.00 0.00 | -1.39 -1.40", "Zr1 | 1.36 -3.88 0.03 | -0.13 -0.04 -0.11 | 0.00 0.00 | 2.73 2.73", "Hf1 | -1.11 -3.91 -2.72 | 0.06 0.01 0.09 | 0.00 0.00 | 2.75 2.76", "O14 | -1.99 2.89 1.78 | 0.00 0.01 0.00 | 0.00 0.00 | -1.38 -1.38", "O15 | 3.23 -2.27 1.71 | 0.03 0.04 0.05 | 0.00 0.00 | -1.39 -1.38", "O16 | 0.19 -5.21 -1.28 | 0.01 -0.16 -0.06 | 0.36 0.00 | -1.16 -1.38", "O17 | -4.62 2.22 1.79 | -0.01 0.01 -0.01 | 0.00 0.00 | -1.38 -1.38", "O18 | -2.65 -4.85 -3.89 | 0.00 -0.01 0.02 | 0.00 0.00 | -1.39 -1.39", "Hf2 | 1.61 -6.24 -2.60 | -0.02 -0.01 0.00 | 0.02 0.00 | 2.77 2.77"]}, "curves_in_HSE06": {"columns": "x | Q in u½Å | the cell's energy in eV above its own minimum, of La_Zr–Y_Zr(-1) | of La_Zr–Y_Zr(-2). Brackets mark a point that the curve leaves out, as one charge's electrons are changing their state there or before it, and a dash one that wasn't obtained.", "points": ["-1.44 | -4.10 | 2.616 | (7.854)", "-1.08 | -3.10 | 1.419 | 5.812", "-0.74 | -2.10 | 0.620 | 3.975", "-0.39 | -1.11 | 0.163 | 2.492", "0.00 | 0.00 | 0.000 | 1.266", "0.25 | 0.71 | 0.060 | 0.703", "0.50 | 1.43 | 0.225 | 0.309", "0.75 | 2.14 | 0.460 | 0.077", "1.00 | 2.86 | (0.647) | 0.000", "1.34 | 3.82 | (0.770) | 0.137", "1.71 | 4.88 | (1.202) | 0.598", "2.08 | 5.95 | (1.973) | 1.400", "2.48 | 7.08 | (3.139) | 2.600"]}, "host_crystal": {"primitive_cell_Å": ["0.0000 5.0511 0.0000", "-0.0077 0.0000 5.0781", "5.2654 0.0000 -0.0080"], "supercell_matrix": [[-2, 1, -1], [1, -2, -1], [-1, -2, 1]], "nearest_image_Å": 12.5, "means_over_directions_in_r²SCAN": {"optical_permittivity": 4.88, "static_permittivity": 23.6, "mean_longitudinal_optical_phonon_meV": 83}, "masses_of_one_band_and_valley_in_HSE06": {"electron": {"density_of_states": 1.8, "harmonic_mean": 1.8}, "hole": {"density_of_states": 2.5, "harmonic_mean": 1.7}}}, "notes_on_the_results": {"notes_with_values_in_HSE06_unless_they_name_another_method": ["This La_Zr–Y_Zr(-1) lies 0.09 eV above the lowest that was found at that charge, and so is metastable. The level between the two charges' lowest states is at 0.95 eV from the valence band's edge.", "La_Zr–Y_Zr(-1) is never the lowest charge (a negative U), by at least 0.20 eV: 0 and -2 are equal at 1.15 eV from the valence band's edge.", "In the search for starts this pair at -2 lay above its separated parts at every Fermi level, so there it isn't bound, and would last only while they can't move.", "In DD-r²SCAN the carrier changes its orbital on the defect between the minima. The curves keep to one orbital, so barriers beyond that change are less sure."]}, "run_times": ["HSE06 relaxation and search for lower electronic states in our DFT code, 4 runs (144 atoms): 29 to 75 s each on one H100.", "HSE06 in our DFT code: both charges' relaxations, the points of both curves, and the searches for lower electronic states (144 atoms): 237 s on one H100.", "HSE06 relaxation of the perfect supercell, and band edges in the primitive cell, in our DFT code (144 atoms): 24 s on one H200.", "HSE06 electron–phonon couplings with the band edges in our DFT code (144 atoms): 158 s on one H100.", "DD-r²SCAN in our DFT code: both charges' relaxations, the points of both curves, and the searches for lower electronic states (144 atoms): 298 s on one H100.", "DD-r²SCAN relaxation of the perfect supercell, and band edges in the primitive cell, in our DFT code (144 atoms): 24 s on one H200.", "HISS in our DFT code: both charges' relaxations, the points of both curves, and the searches for lower electronic states (144 atoms): 353 s on one H100.", "HISS relaxation of the perfect supercell, and band edges in the primitive cell, in our DFT code (144 atoms): 34 s on one H200.", "r²SCAN in our DFT code: both charges' relaxations, the points of both curves, and the searches for lower electronic states (144 atoms): 1,034 s on 32 vCPUs (AMD EPYC 9755).", "r²SCAN relaxation of the perfect supercell, and band edges in the primitive cell, in our DFT code (144 atoms): 17 s on 32 vCPUs (AMD EPYC)."]}